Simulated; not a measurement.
{"what": "Modifying a surface, as before an etch: N replaced by 3 F, on bare β-Si₃N₄(10-10)", "coverage": "6 exchanges in the cell, which is 4.5 per nm², or 1 for each (1×1) cell of the unreconstructed face", "series": "The coverage changes, through 1, 2, 3, 4, 6 and 8 in the cell.", "method": "Plane-wave PAW DFT in our DFT code, with a smooth cutoff centred on 570 eV, a Γ-centred 2×2 mesh, a dipole correction, and Gaussian smearing of 0.02 eV, extrapolated to zero. Slabs and gases were relaxed in r²SCAN+rVV10. RPBE, rev-vdW-DF2 and HSE06 are single points on the r²SCAN+rVV10 structures and lattice, and of those only rev-vdW-DF2 has dispersion. The cell keeps the untreated lattice, so a modified layer can be strained. Energies have no zero-point, thermal or spin–orbit terms, and none is a barrier. Each slab's energy had a search for lower electronic states, spin-polarised ones included (a lighter one in HSE06). Each gas is the lowest of a few shapes, in each functional's own lowest spin, which needn't be the measured ground state.", "starting_surface": "H₁₂N₄₈Si₃₆, over 132.4 Å². The slab was cut from the bulk crystal, with six planes of Si. Its lowest layers are held at the bulk's places, and their cut bonds are capped with H. Its top was annealed with the learned potential PET-MAD-S 1.6, and r²SCAN+rVV10 then chose among several forms. This is the cleaved face, on which half of the threefold Si atoms have sunk towards a fourth N. It has states in the gap.", "search": "Basin hopping with short anneals, on the learned potentials PET-MAD-XS and PET-MAD-S (1.6), which have no spin, tried 29,226 structures, with the added atoms on the surface, in its bonds and beneath it. From the lowest, 200 more were tried on another learned potential. The lowest structures with other added elements were also tried here, first on a learned potential. The surface's own atoms could move, but none was added or lost beyond the exchange, which fixes only the net composition. A structure didn't count if a molecule had come off, if two like added atoms had bonded, if one lay among the held atoms, or if it stood over 6 Å above the starting top. DFT calculated 20 of them and relaxed 11, with PET-MAD-S choosing the optimiser's steps. The lowest in this cell needn't be the real surface's form, nor one that it can reach.", "known_errors": "This surface's values haven't been checked against measurements. On elemental metals, r²SCAN+rVV10 overbound 14 measured adatoms by a mean 12% of their bonds (0.41 eV), and RPBE erred by 5%. Against nine measured enthalpies of reactions among main-group gases, the bare electronic energies were off by a mean 2% (0.16 eV) in r²SCAN+rVV10, 8% in RPBE, 5% in rev-vdW-DF2 and 2% in HSE06. Against four of tungsten's fluorides, which also lack spin–orbit coupling, r²SCAN+rVV10 overbound by a mean 7% (0.9 eV). Removal energies haven't been checked against measurements, and aren't etch rates. They can jump by several eV between coverages, with how well the hole heals. Of about 1,600 whose remaining atoms another calculation also reached, a fifth were over 10% lower with the rest in its lowest known form. RPBE's removal energies can be far below the others'. In one test each on Si, TiN and HfO₂, relaxing the slabs in RPBE at its own volume raised them by 1, 5 and 19% (up to 0.65 eV), which closed under a fifth of that difference. A second search, twice as hard and from another seed, ended over 0.05 eV a cell above or below the first in 3 of 78 plain overlayers, and in 33 of 76 rebuilt layers. Those 33 differed by a median 3% of the mean reaction energy (0.04 eV), and four by over 10%. On the same structures and one k-point, VASP differed from our DFT code by a mean 0.7% in both 173 reaction energies (0.01 eV) and 100 removal energies (0.03 eV). Lower structures can still have been missed. A rebuilt layer's shift of levels depends on the structure that its search ended in, which all the methods share. In 76 such layers a second search moved it by a mean 22% (0.24 eV) in r²SCAN+rVV10, and by up to 2 eV, with a change of sign. It moved 78 plain overlayers' shifts by a mean 4%, and seven of those by 0.05 to 0.5 eV.", "lowest_structure_in_r²SCAN+rVV10": "Back bonds broken in the cell, besides those of the atoms that were exchanged: 15. Added atoms that lie beneath a neighbour: 6. Atoms other than H, N, O, S and halogens that lie over 1.2 Å from the starting places that they best match: 12 Si (up to 2.5 Å; 7 lifted by over 1.5 Å, and at most 1.7). With so many moved, another matching of the atoms could give far fewer broken and new bonds. New bonds among the surface's own atoms: 18 Si–N.", "reaction_energies_eV (negative is downhill)": [{"reaction": "N(surface) + 3 HF(g) → 3 F(surface) + NH₃(g)", "mean_from_the_starting_surface": {"r²SCAN+rVV10": -5.88, "RPBE": -5.39, "rev-vdW-DF2": -5.41, "HSE06": -5.65}, "methods_on_its_sign": "they agree", "mean_from_4_to_6_in_the_cell": {"r²SCAN+rVV10": -4.43, "RPBE": -5.15, "rev-vdW-DF2": -4.21, "HSE06": -4.75}}, {"reaction": "N(surface) + 3/2 F₂(g) → 3 F(surface) + 1/2 N₂(g)", "mean_from_the_starting_surface": {"r²SCAN+rVV10": -13.32, "RPBE": -12.68, "rev-vdW-DF2": -12.7, "HSE06": -13.27}, "methods_on_its_sign": "they agree"}], "taking_off_an_atom": {"about": "The energy to take one atom of the surface into the gas, alone or with ligands from within 5 Å. PET-MAD-S ranked up to 12 unlike atoms that have enough within that reach, mostly with only their own and the nearest others, and DFT relaxed what the easiest of those left behind. That had no further search, so each value is an upper bound on its reaction's energy in this cell. A lone atom was taken from a modified site. Bonds and moves are net changes, since a like atom can drop into the hole. Only these products were tried.", "from_this_surface": [{"leaves_as": "SiF₄(g)", "its_unpaired_electrons_in_r²SCAN+rVV10": 0, "energy_eV": {"r²SCAN+rVV10": 5.91, "RPBE": 4.49, "rev-vdW-DF2": 5.45, "HSE06": 5.36}, "methods_on_the_sign": "they agree", "bonds_cut": {"Si–F": 2, "Si–N": 2}, "its_ligands": "It had 2 of its 4 ligands, and took 2 from other atoms.", "atoms_tried": 3, "largest_move_of_the_rest_Å": 1.02}]}, "the_modified_layer": {"about": "All in r²SCAN+rVV10, as means over each group. For the surface's own atoms, two numbers are the values before and after the modification. Bonds are judged by distance. A back bond joins two of the starting surface's atoms, other than H and terminal groups, and counts as broken once it's 25% longer or another atom has gone into it. ICOHP (more negative for a stronger covalent bond, and not a bond energy) and the bond order ICOBI come from our DFT code's own, still provisional projection, and compare only between bonds of the same elements. Bader's charges are left out where their basins are in doubt. Löwdin's depend on the projection, and show only trends.", "added_atoms": [{"atoms": "12 F, bonded to 1 Si", "height_over_those_Å": 1.34, "Bader_charge_e": -0.86, "Löwdin_charge_e": -0.45, "F–Si": {"length_Å": 1.572, "ICOHP_eV": -9.14, "ICOBI": 0.69}}, {"atoms": "6 F, bonded to 1 Si, with at least one of those over 0.6 Å above it", "height_over_those_Å": -1.16, "Bader_charge_e": -0.87, "Löwdin_charge_e": -0.47, "F–Si": {"length_Å": 1.581, "ICOHP_eV": -8.93, "ICOBI": 0.67}}], "lowest_and_highest_added_atom_over_the_starting_top_Å": [-0.64, 2.93], "mean_distance_to_the_nearest_like_added_atom_Å": {"F": 2.64}, "the_surface's_atoms": [{"atoms": "6 lifted Si, bonded to 1 F of the added atoms", "rise_Å": 1.67, "Bader_charge_e": [3.2, 3.26], "change_of_Löwdin_charge_e": 0.19, "back_bonds_an_atom": {"before": 4.0, "kept": 2.0, "broken": 2.0, "new": {"N": 1.0}}, "kept_back_bonds": {"to": "N", "length_Å": [1.697, 1.731], "ICOHP_eV": [-8.91, -8.14], "ICOBI": [0.898, 0.784]}}, {"atoms": "5 Si, bonded to 2 F of the added atoms", "rise_Å": 1.42, "Bader_charge_e": [3.11, 3.3], "change_of_Löwdin_charge_e": 0.3, "back_bonds_an_atom": {"before": 3.6, "kept": 1.0, "broken": 0.6, "lost_in_the_exchange": 2.0, "new": {"N": 1.0}}, "kept_back_bonds": {"to": "N", "length_Å": [1.657, 1.727], "ICOHP_eV": [-9.7, -8.29], "ICOBI": [1.057, 0.805]}}, {"atoms": "1 lifted Si, bonded to 2 F of the added atoms", "rise_Å": 1.5, "Bader_charge_e": [3.12, 3.3], "change_of_Löwdin_charge_e": 0.28, "back_bonds_an_atom": {"before": 3.0, "kept": 1.0, "lost_in_the_exchange": 2.0, "new": {"N": 1.0}}, "kept_back_bonds": {"to": "N", "length_Å": [1.63, 1.728], "ICOHP_eV": [-10.0, -8.27], "ICOBI": [1.103, 0.801]}}], "broken_back_bonds_in_the_cell": 15}, "levels_eV": {"about": "The edges are the highest filled and lowest empty levels on the mesh, from the vacuum over the top face. The whole slab's are often states of its untreated back, so the upper half's take only levels with a third or more of their weight above about the starting slab's middle, and can jump by 1 eV or more as a level crosses that share. They are a thin slab's, which may be surface states, and aren't the bulk's ionisation energy or electron affinity.", "edges": {"r²SCAN+rVV10": {"before": {"whole_slab": [-5.14, -3.24], "upper_half": [-5.14, -3.24]}, "after": {"whole_slab": [-7.44, -3.32], "upper_half": [-7.95, -3.04]}}, "HSE06": {"before": {"whole_slab": [-5.7, -2.94], "upper_half": [-5.7, -2.94]}, "after": {"whole_slab": [-8.16, -3.18], "upper_half": [-8.68, -2.92]}}}, "rise_of_the_vacuum_level_over_the_held_atoms'_potential": {"r²SCAN+rVV10": 0.79, "RPBE": 0.78, "rev-vdW-DF2": 0.75, "HSE06": 0.84}}, "other_structures": {"others_that_r²SCAN+rVV10_relaxed_to_within_0.01_to_0.2_eV_a_cell": 2, "some_with_other_sites_or_bonds (which needn't be the next lowest)": [{"r²SCAN+rVV10_energy_above_this_one_eV_a_cell": 5.97, "added_atoms": "18 F bonded to 1 Si. Broken bonds of the surface's own: 0. New ones: 6."}]}, "structure": {"about": "Relaxed in r²SCAN+rVV10, in Cartesian Å, and without its 36 deepest atoms.", "cell": [[11.558, 0.0, 0.0], [-1.572, 11.451, 0.0], [0.0, 0.0, 26.0]], "added": ["F 4.29 5.99 11.31", "F 8.67 2.17 11.30", "F -0.08 9.81 11.30", "F 5.78 9.92 10.77", "F 7.98 8.00 10.77", "F 10.16 6.10 10.77", "F 5.17 0.36 10.77", "F 2.97 2.28 10.77", "F 0.79 4.18 10.77", "F 7.02 4.70 10.16", "F 2.64 8.52 10.16", "F 11.40 0.88 10.15", "F 4.87 6.65 8.95", "F 9.24 2.83 8.94", "F 0.49 10.47 8.94", "F 6.60 4.22 7.75", "F 2.23 8.03 7.74", "F 10.98 0.40 7.74"], "others": ["Si 3.99 5.65 9.81", "Si 8.37 1.83 9.80", "Si -0.38 9.47 9.80", "N 2.33 5.94 9.46", "N 4.51 4.04 9.45", "N 6.71 2.12 9.45", "N 9.51 9.76 9.45", "N 0.13 7.86 9.45", "N 8.89 0.22 9.45", "Si 1.19 4.64 9.32", "Si 5.57 0.82 9.32", "Si 3.37 2.73 9.32", "Si 8.37 8.46 9.32", "Si 10.56 6.55 9.31", "Si 6.18 10.37 9.31", "Si 6.19 3.75 9.20", "Si 1.82 7.57 9.20", "Si 9.00 11.39 9.20", "N 4.76 10.94 8.52", "N 1.95 3.31 8.52", "N 9.13 7.12 8.52", "N 6.97 9.06 8.51", "N -0.21 5.24 8.51", "N 4.17 1.43 8.51", "Si 4.56 10.73 6.83", "Si 1.76 3.09 6.83", "Si 8.94 6.91 6.83", "Si 6.75 8.82 6.82", "Si -0.43 5.00 6.82", "Si 3.94 1.18 6.82", "N 5.11 9.14 6.35", "N 9.49 5.32 6.35", "N 2.31 1.51 6.35", "N 7.30 7.23 6.35", "N 2.92 11.05 6.35", "N 0.12 3.42 6.35", "N 7.14 0.46 5.95", "N 2.76 4.28 5.95", "N 9.94 8.09 5.95", "N 7.75 10.00 5.94", "N 0.57 6.18 5.94", "N 4.94 2.36 5.94", "Si 6.14 1.52 5.00", "Si 6.75 11.06 5.00", "Si 3.95 3.42 5.00", "Si 8.94 9.15 5.00", "Si -0.43 7.24 5.00", "Si 1.76 5.33 5.00", "Si 2.61 10.73 4.63", "Si 4.80 8.82 4.63", "Si 2.00 1.19 4.63", "Si 6.99 6.91 4.63", "Si 9.18 5.00 4.63", "Si -0.19 3.10 4.63"]}, "run_times": ["r²SCAN+rVV10 relaxation of the starting surface in our DFT code, with other functionals' single points (96 atoms): 328 s on 16 vCPUs (AMD EPYC).", "r²SCAN+rVV10 relaxations of a gas in our DFT code, with other functionals' single points, 5 runs (2 to 5 atoms): 56 to 1,851 s each on 8 vCPUs (AMD EPYC).", "relaxations with the treatment undone, on the learned potential PET-MAD-S (1.6): 193 s on 16 vCPUs (Intel Xeon).", "HSE06 single points in our DFT code, from r²SCAN+rVV10's states, 2 runs (96 to 103 atoms): 635 to 1,180 s each on 32 vCPUs (Intel Xeon).", "basin hopping on the learned potentials PET-MAD-XS and PET-MAD-S (1.6), 2 runs (108 atoms): 2,935 to 2,955 s each on 16 vCPUs (AMD EPYC).", "random changes to structures, with no calculation: 11 s on 4 vCPUs (AMD EPYC).", "relaxations with a learned potential, and not DFT, 3 runs (108 atoms): 1 to 39 s each on one shared H100.", "r²SCAN+rVV10 relaxations of a coverage's candidates in our DFT code, with other functionals' single points (108 atoms): 1,855 s on 16 vCPUs (AMD EPYC).", "r²SCAN+rVV10 relaxations of the surfaces that products leave behind, in our DFT code, with other functionals' single points (103 atoms): 1,447 s on 16 vCPUs (Intel Xeon)."]}